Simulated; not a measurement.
{"formula": "Nb5FeRu10B4", "space_group": "P4/m", "property": "Mössbauer parameters", "of": {"nucleus": "99Ru"}, "method": {"name": "r²SCAN", "program": "dft", "known_error": "In our tests its isomer shifts missed 11 measured ones by 0.06 mm/s on average, of a range of 1.9."}, "notes": ["The parameters are for atoms at rest. Velocities are for the γ ray of 89.4 keV. The coupling is eQVzz, for the excited level's tabulated quadrupole moment Q of +231 mb (Stone, IAEA, INDC(NDS)-0833, 2021). A site's number counts its element's sites in the structure's order.", "The hyperfine field rests on the calculated magnetic order, leaves out its orbital and dipolar parts, which can be as large, and isn't given as a value. In our tests on two oxides, with parallel spins, it was 0.9 and 2.9 times the measured one.", "The isomer shift is against Ru metal, from the density at the nucleus by a straight line that is fitted to the measured shifts of 11 sites. Four of those are complex ions, which we calculated in salts of our own choice. We haven't compared this nucleus's calculated couplings with measured ones.", "The gradients are those of the magnetic state, whose order, uneven filling of the orbitals or slight distortion can give a site a gradient or an asymmetry that the structure's symmetry forbids.", "The remaining notes are on the crystal's structure and ground state.", "r²SCAN can give a metal moments that are too large, or that the real one lacks, and can choose the wrong order."], "structure": {"cell": {"a": 9.312, "c": 2.997}, "sites": [["Nb", "1a", 0, 0, 0], ["Nb", "4j", 0.1791, 0.3258, 0], ["Fe", "1c", 0.5, 0.5, 0], ["Ru", "2f", 0, 0.5, 0.5], ["Ru", "4k", 0.0726, 0.7808, 0.5], ["Ru", "4k", 0.2862, 0.5693, 0.5], ["B", "4j", 0.1288, 0.6175, 0]], "relaxed_in": "r²SCAN", "starting_structure": "a guess, made by putting other elements into another crystal's structure, and relaxing or resizing it with learned potentials"}, "values": {"sites": {"Ru1": {"isomer_shift_mm_per_s": -0.09, "quadrupole_coupling_mm_per_s": 0.46, "Vzz_1e21_V_per_m2": 5.94, "asymmetry": 0.78, "Vzz_axis": "along c", "contact_hyperfine_field_T": null}, "Ru2": {"isomer_shift_mm_per_s": -0.1, "quadrupole_coupling_mm_per_s": -0.23, "Vzz_1e21_V_per_m2": -3.0, "asymmetry": 0.16, "Vzz_axis": "at right angles to c", "contact_hyperfine_field_T": null}, "Ru3": {"isomer_shift_mm_per_s": -0.14, "quadrupole_coupling_mm_per_s": -0.17, "Vzz_1e21_V_per_m2": -2.25, "asymmetry": 0.37, "Vzz_axis": "at right angles to c", "contact_hyperfine_field_T": null}}, "mean_isomer_shift_mm_per_s": -0.12}, "ground_state": {"method": "r²SCAN", "program": "dft", "energy_above_hull_meV_per_atom": 0, "magnetic_order": "antiferromagnetic"}, "notes_on_the_results": {"notes": ["At Ru1 the calculation gives a contact hyperfine field of zero.", "At Ru2 the calculation gives a contact hyperfine field of size 0.4 T.", "At Ru3 the calculation gives a contact hyperfine field of size 15.2 T.", "By Löwdin's projections, Ru1's d orbitals hold 7.21 electrons, and dxy + dx²−y² − (dxz + dyz)/2 − dz² is +0.06, with z along the axis of Vzz; Ru2's d orbitals hold 7.25 electrons, and dxy + dx²−y² − (dxz + dyz)/2 − dz² is −0.12, with z along the axis of Vzz; Ru3's d orbitals hold 7.30 electrons, and dxy + dx²−y² − (dxz + dyz)/2 − dz² is −0.01, with z along the axis of Vzz. These counts move charge from anions to cations, so they compare only between sites with like neighbours, and to about 0.03 electron. A positive imbalance makes Vzz more positive, but uneven p orbitals, which aren't counted, often outweigh it."]}, "run_times": {"this_property": ["r²SCAN single point with electric field gradients, 2 runs (40 atoms, spin-polarised): 47 s (112 k-points) and 61 s (198 k-points) on 16 vCPUs (AMD EPYC).", "r²SCAN single point (40 atoms, 176 k-points, spin-polarised): 90 s on 16 vCPUs (AMD EPYC).", "Together these used 53 vCPU-minutes."]}}